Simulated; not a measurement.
{"formula": "SrV2(P2O7)2", "space_group": "P-1", "property": "surface energy and band edges", "of": {"face": "(0 1 0)", "termination": "half a plane of SrV, with O at 0.67 Å beneath it as cut"}, "method": {"name": "r²SCAN+U (U = 1 eV on V) on a slab", "program": "dft"}, "notes": ["The cut leaves half of one plane on each side, and a face that ends in a whole plane can have very different values.", "The cut breaks 7.9 Sr–O (2.50 to 2.75 Å) and 7.9 V–O (1.95 to 2.10 Å) bonds per nm², for the two new faces together.", "The slab is bare and stoichiometric. A learned potential (PET-OMat) chose its cut and starting positions, from which r²SCAN+U relaxed it, with its middle held.", "The remaining notes are on the crystal's structure and ground state.", "In our tests on oxides, the gap in r²SCAN with a U missed measured ones by 0.5 eV on average, and was about as often too wide as too narrow.", "r²SCAN+U can choose the wrong magnetic order, or give one to a crystal that really has none."], "caution": "Some of these results are doubtful; see the notes after them.", "values": {"surface_energy_J_per_m2": null, "ionisation_energy_eV": null, "electron_affinity_eV": null}, "structure": {"cell": {"a": 4.815, "b": 7.141, "c": 7.882, "alpha": 89.67, "beta": 87.43, "gamma": 73.3}, "sites": [["Sr", "1a", 0, 0, 0], ["V", "1b", 0, 0, 0.5], ["V", "1e", 0.5, 0.5, 0], ["P", "2i", 0.0283, 0.384, 0.2472], ["P", "2i", 0.382, 0.2266, 0.7039], ["O", "2i", 0.085, 0.2012, 0.3507], ["O", "2i", 0.1202, 0.6482, 0.9152], ["O", "2i", 0.1773, 0.0977, 0.7096], ["O", "2i", 0.1976, 0.4432, 0.6507], ["O", "2i", 0.301, 0.4426, 0.2073], ["O", "2i", 0.3824, 0.8276, 0.4332], ["O", "2i", 0.4884, 0.237, 0.8841]], "relaxed_in": "r²SCAN+U (U = 1 eV on V)", "starting_structure": "a calculated one from the Materials Project", "slab": {"atoms": 126, "thickness_A": 20.5, "surface_cell": {"a": 7.88, "b": 9.63, "gamma": 87.4}}}, "ground_state": {"method": "r²SCAN+U", "program": "dft", "energy_above_hull_meV_per_atom": 0, "magnetic_order": "ferromagnetic", "kind_of_order_is_decided_in_this_method": false}, "notes_on_the_results": {"notes": ["More than 3.5 Å below the face, neighbouring atoms move 0.6 Å against each other as the slab relaxes, so it may no longer be a piece of this crystal. So its figures are unreliable, and none is given as a value.", "In the slab's middle, the orbitals that have a U started from the crystal's own filling. Near its faces they went on from a thinner slab's, which had started from that too. The free atoms were slightly shaken. Some or all of the outer V ions ended in another filling than the crystal's. The outer ions' other fillings weren't searched, and one may lie lower.", "The remaining notes are on the crystal's structure and ground state.", "The magnetic order is undecided, since the lowest states are too close to rank with confidence.", "The gap depends on the order: in r²SCAN+U and on the same k-points, another state, with opposed spins and no net moment, has a gap that is 0.07 eV wider."], "on_the_method": {"known_error": "None applies, since it gives no value."}}, "run_times": {"this_property": ["The learned potential PET-OMat, first guess at the structure, which DFT may not use (21 atoms): 14 s on 4 vCPUs (AMD EPYC).", "The learned potential PET-OMat, screening and relaxations of candidate slabs, 4 runs (at most 96 atoms): from 4.2 min (1 face) to 9.1 min (13 faces) on 16 vCPUs, summing to 23 min.", "r²SCAN+U relaxation in a fixed cell, 7 runs (spin-polarised): from 28 s (21 atoms, 48 k-points, 7 steps) to 9.8 min (126 atoms, 6 k-points, cell with vacuum, 10 steps) on 16 vCPUs (AMD EPYC), summing to 35 min.", "r²SCAN+U single point, 11 runs (spin-polarised): from 10 s (21 atoms, 50 k-points) to 11 min (63 atoms, 72 k-points, cell with vacuum) on 16 vCPUs (AMD EPYC), summing to 25 min.", "r²SCAN+U single point with band energies, 2 runs (spin-polarised): 10 s (21 atoms, 32 k-points, bands at 1 k-point) and 6.3 min (126 atoms, 9 k-points, bands at 17 k-points, cell with vacuum) on 16 vCPUs (AMD EPYC).", "HSE06 single point with band energies (21 atoms, 32 k-points, bands at 4 k-points, spin-polarised): 94 s on 16 vCPUs (AMD EPYC).", "Together these used 24 vCPU-hours.", "These runs were for 4 cuts of its faces together."]}}